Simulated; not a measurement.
{"formula": "Rb2NaUCl6", "space_group": "P2_1/c", "property": "effective masses", "method": {"name": "r²SCAN+U without spin–orbit coupling or phonons, as the bare bands' conductivity masses, averaged over each edge's carriers at 300 K", "program": "The DFT code and BoltzTraP2 26.3.1"}, "notes": ["A carrier's mass is the harmonic mean over directions.", "The distance to the next band is the least at one k-point, among the states within 0.1 eV of the edge.", "A density-of-states mass is that of one band with both spins which would hold as many carriers.", "The moments are held in their order, which a real crystal may have lost at 300 K. Another order, even of nearly the same energy, can halve or double a heavy mass.", "Values are capped at 50 mₑ. A heavier mass is only rough, and the interpolation's noise can make it far too light.", "These masses can depend strongly on the U, and with the same U two codes differed by a quarter in one of our tests. Real carriers in such a crystal may hop as small polarons, which are left out.", "In reality an actinide's 5f bands are much changed by spin–orbit coupling and by correlation, which are left out, so the figures for any edge that is made of them are only a rough guide.", "Coordinates of k are in the reciprocal axes of the conventional cell.", "The remaining notes are on the crystal's structure and ground state.", "The ground state's moments on uranium are the spins alone, without the orbital moments that spin–orbit coupling brings. The real moments on uranium, and their order, may be quite different, or they may vanish.", "In our tests on UO₂, CeO₂ and CeF₃, the gap in r²SCAN+U was about 1 to 3 eV too narrow (against the measured gaps in Chen and Kaltsoyannis, J. Phys. Chem. C 126, 11426, 2022; Lukens et al., Chemical Science, 2023; and Itoh et al., Journal of Luminescence, 2009).", "With spin–orbit coupling a gap in r²SCAN+U is usually too narrow, so it needn't be nearer the real one than the gap without.", "r²SCAN+U can choose the wrong magnetic order, or give one to a crystal that really has none."], "caution": "Some of these results are doubtful; see the notes after them.", "values": {"electron_mass_mₑ": "over 50", "electron_masses_by_direction_mₑ": {"at 11° from the normal to the ab plane": 42, "along b": "over 50", "at 11° from a": "over 50"}, "electron_density_of_states_mass_mₑ": 15, "effective_density_of_conduction_states_at_300_K_per_cm3": 1.5e+21, "conduction_bottom_at": "zone-boundary point k = (0.5, 0, 0)", "distance_to_the_next_conduction_band_of_its_spin_eV": 0.0, "distance_to_the_conduction_bottom_of_the_other_spin_eV": 0.14, "hole_mass_mₑ": "over 50", "hole_masses_by_direction_mₑ": {"at 9° from c": "over 50", "along b": "over 50", "at 9° from the normal to the bc plane": "over 50"}, "hole_density_of_states_mass_mₑ": 31, "effective_density_of_valence_states_at_300_K_per_cm3": 4.3e+21, "valence_top_at": "zone-boundary point k = (0.5, 0, 0)", "distance_to_the_next_valence_band_of_its_spin_eV": 0.0, "distance_to_the_valence_top_of_the_other_spin_eV": "over 3"}, "structure": {"cell": {"a": 7.491, "b": 7.789, "c": 13.038, "beta": 124.5}, "sites": [["Rb", "4e", 0.2302, 0.0622, 0.7487], ["Na", "2a", 0, 0, 0], ["U", "2d", 0.5, 0, 0.5], ["Cl", "4e", 0.1585, 0.2005, 0.4567], ["Cl", "4e", 0.2582, 0.7062, 0.4564], ["Cl", "4e", 0.3348, 0.0209, 0.2499]], "relaxed_in": "r²SCAN+U (U = 1 eV on uranium)", "starting_structure": "a calculated one from the Alexandria database"}, "ground_state": {"method": "r²SCAN+U", "program": "dft", "energy_above_hull_meV_per_atom": 20, "magnetic_order": "ferromagnetic", "kind_of_order_is_decided_in_this_method": false}, "notes_on_the_results": {"notes": ["Electrons, whose edge lies at the zone-boundary point k = (0.5, 0, 0): 41.9 mₑ at 11° from the normal to the ab plane, 56 along b and 72 at 11° from a, with a harmonic mean of 54. Their density-of-states mass, that of one band with both spins which would hold as many carriers as all their valleys do, is 15.5 mₑ. At the edge's own wavevector, the next band of its spin lies 0.01 eV higher. Among the states within 0.1 eV of the edge, that vertical distance falls to zero. The other spin's edge lies about 0.14 eV higher.", "Holes, whose edge lies at the zone-boundary point k = (0.5, 0, 0): 470 mₑ at 9° from c, 530 along b and 850 at 9° from the normal to the bc plane, with a harmonic mean of 580. Their density-of-states mass, that of one band with both spins which would hold as many carriers as all their valleys do, is 31.0 mₑ. At the edge's own wavevector, the next band of its spin lies 0.01 eV lower. Among the states within 0.1 eV of the edge, that vertical distance falls to zero. The other spin's edge lies about 3.40 eV lower.", "HSE06 puts the conduction bottom at Γ, so the electrons' masses may differ from these.", "HSE06 puts the valence top at Γ, so the holes' masses may differ from these.", "A check of the slopes at some points suggests that the interpolation makes the electrons about 10% too heavy.", "A check of the slopes at some points suggests that the interpolation makes the holes about 13% too heavy.", "The remaining notes are on the crystal's structure and ground state.", "The magnetic order is undecided, since the lowest states are too close to rank with confidence. The spins lie 7.5 Å or more apart and hardly couple, so they would be paramagnetic at all but the lowest temperatures."], "on_the_method": {"known_error": "We have no test on magnets or on bands as narrow as its electrons' and holes', whose masses depend strongly on the functional and the U, and whose real carriers often hop as small polarons."}}, "run_times": {"this_property": ["r²SCAN+U single point with band energies, 5 runs (20 atoms, 72 k-points, spin-polarised): from 44 s (bands at 111 k-points) to 4.0 min (bands at 320 k-points) on 16 vCPUs, summing to 11 min.", "BoltzTraP2, band interpolation and Boltzmann transport (20 atoms, 21 bands, 172 irreducible k-points): 9 s on 4 vCPUs (Intel Xeon).", "Together these used 2.9 vCPU-hours."]}}